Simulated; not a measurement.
{"formula": "MgIn2Sn", "space_group": "P4mm", "property": "band gap", "method": {"name": "HSE06, without phonons or spin–orbit coupling", "program": "dft", "known_error": "In our tests HSE06 closed several narrow gaps, of up to 0.3 eV, and an optical one of 0.75 eV. A zero can also be false where the real crystal has a lower symmetry."}, "notes": ["The remaining notes are on the crystal's structure and ground state.", "r²SCAN puts grey tin, the reference for Sn, about 0.1 eV per atom too far below white tin, the metal (against the real difference in Mehl et al., arXiv:2010.07168). So a metal's formation energy can be about 0.1 eV too high for each Sn atom, as our fit to measured intermetallics also finds, with a wide scatter. That changes its energy above the hull only where elemental Sn is a competing phase."], "structure": {"cell": {"a": 3.281, "c": 9.302}, "sites": [["Mg", "1a", 0, 0, 0], ["In", "1a", 0, 0, 0.5047], ["In", "1b", 0.5, 0.5, 0.7701], ["Sn", "1b", 0.5, 0.5, 0.2285]], "relaxed_in": "r²SCAN", "starting_structure": "a calculated one from the Alexandria database"}, "values": {"band_gap_eV": 0.0, "band_gap_with_spin_orbit_eV": null}, "ground_state": {"method": "r²SCAN", "program": "dft", "energy_above_hull_meV_per_atom": 90, "band_gap_eV": 0.0, "band_gap_with_spin_orbit_eV": 0.0, "magnetic_order": "none"}, "notes_on_the_results": {"notes": ["HSE06 with spin–orbit coupling wasn't run, since so plain a metal would have no gap with it either."]}, "run_times": {"this_property": ["HSE06 single point with band energies (4 atoms, 128 k-points, bands at 3 k-points): 14 s on 16 vCPUs (AMD EPYC)."]}}